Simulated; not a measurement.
{"formula": "TiCu3", "space_group": "Pmmn", "property": "orbital make-up of the electronic states", "method": {"name": "r²SCAN, with Löwdin's projections of the states", "program": "our DFT code", "known_error": "In our tests on 61 crystals, our DFT code and VASP agreed within 0.05 eV on a centre and 1 point on a share nine times in ten, but another choice of orbitals often changes a share by 10 to 60% of itself, and typically moves a centre by 0.1 eV, or by 0.3 for an early metal's d and 0.7 for a metal's p."}, "notes": ["Our DFT code projects the states on free atoms' orbitals, made orthogonal by Löwdin's method, and our own script averages over energy, so counts and shares are approximate.", "A shell's centre is the mean energy of the middle 80% of its filled states, over all its element's atoms, and its marks are the means around their 10% and 90% points. Its count includes its share of the bonds, so a formally empty shell has one too.", "Energies are from the Fermi level, and states are counted down to −12 eV, or −17 for Ti 3d. A shell may have gaps between its marks, so its centre is a mean and needn't be a level. Weight in a distant band can pull a mark far out, and the centre too.", "Densities of states are of both spins, and are converged to about 5%, except beside narrow peaks and in dips. Those at the Fermi level are averaged over about 0.1 eV, so beside a steep edge they take in its tail.", "The rest of the states lies in shells that aren't named, such as most elements' outer s, or in no orbital, as between the atoms. Most metals' empty p shells aren't projected on, so their neighbours' counts and shares take in part of that weight."], "values": {"filled_shells": {"Ti 3d": {"electrons_per_atom": 3.1, "centre_eV": -2.15, "lower_mark_eV": -5.0, "upper_mark_eV": -0.2}, "Cu 3d": {"electrons_per_atom": 9.7, "centre_eV": -3.44, "lower_mark_eV": -4.7, "upper_mark_eV": -2.4}}, "states_at_the_fermi_level_per_eV_per_atom": 0.64, "mean_states_per_eV_per_atom_in_ranges_from_the_fermi_level": {"−1.5 to 0 eV": 0.55, "−0.3 to 0 eV": 0.61, "0 to 0.3 eV": 0.55, "0 to 1.5 eV": 0.8}, "shares_at_the_fermi_level_percent": {"Ti 3d": 63, "Cu 3d": 15, "the rest": 22}, "states_at_the_fermi_level_per_eV_per_atom_of_its_element": {"Ti 3d": 1.61, "Cu 3d": 0.13}}, "structure": {"origin_choice": 2, "cell": {"a": 4.273, "b": 5.374, "c": 4.389}, "sites": [["Ti", "2a", 0.25, 0.25, 0.1598], ["Cu", "2b", 0.25, 0.75, 0.182], ["Cu", "4e", 0.25, 0.5035, 0.6667]], "relaxed_in": "r²SCAN", "starting_structure": "a calculated one from the Materials Project"}, "ground_state": {"method": "r²SCAN", "program": "our DFT code", "energy_above_hull_meV_per_atom": 7, "magnetic_order": "none"}, "notes_on_the_results": {"notes": ["Within 1.5 eV of the Fermi level the density of states, per eV and atom and averaged over about 0.1 eV, is highest (1.63) at +1.30 eV. Within 1.5 eV of the Fermi level it is lowest (0.40) at +0.50 eV."]}, "run_times": {"this_property": ["Our DFT code, r²SCAN single point with density of states (8 atoms, 448 k-points, 2,700-point k-mesh for the density of states): 28 s on 16 vCPUs (AMD EPYC)."]}}